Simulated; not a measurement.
{"formula": "C12H13NO3RuSi", "space_group": "P-1", "property": "spin–orbit splittings at the band edges", "method": {"name": "r²SCAN with spin–orbit coupling", "program": "dft", "known_error": "In our tests on 11 semiconductors with no atom heavier than tellurium, r²SCAN's split-off energies were typically 5% under the measured ones (in Carrier and Wei, arXiv:cond-mat/0403409), while its gaps are usually too narrow, and its spin splittings have had only one test against measurement (Sakano et al., arXiv:1205.3005)."}, "notes": ["The bands, and so the gap, were made self-consistent with spin–orbit coupling, with no atom moved.", "The crystal has an inversion, which with time reversal keeps every level twofold, so no band's spins are split.", "Coordinates of k are in the reciprocal axes of the conventional cell.", "The remaining notes are on the crystal's structure and ground state.", "In a crystal of molecules, the gap in r²SCAN+rVV10 was typically 35 to 45% narrower than by G₀W₀ in our tests."], "values": {"r²SCAN_gap_without_the_coupling_eV": 2.73, "r²SCAN_gap_with_the_coupling_eV": 2.73, "valence_top_at": "zone-boundary point k = (0.5, 0.5, 0.5)", "conduction_bottom_at": "zone-boundary point k = (0, 0, 0.5)", "valence_spin_splitting_meV": 0, "valence_spin_splitting_coefficient_α_eV_Å": 0, "conduction_spin_splitting_meV": 0, "conduction_spin_splitting_coefficient_α_eV_Å": 0}, "structure": {"cell": {"a": 8.592, "b": 9.296, "c": 9.347, "alpha": 69.95, "beta": 81.54, "gamma": 72.56}, "sites": [["N", "2i", 0.2028, 0.1864, 0.058], ["H", "2i", 0.041, 0.2624, 0.4238], ["H", "2i", 0.1303, 0.4123, 0.4233], ["H", "2i", 0.1094, 0.1365, 0.8939], ["H", "2i", 0.0885, 0.4, 0.7016], ["H", "2i", 0.1782, 0.6033, 0.7659], ["H", "2i", 0.1957, 0.2171, 0.5498], ["H", "2i", 0.2818, 0.5294, 0.0228], ["H", "2i", 0.3954, 0.9401, 0.4597], ["H", "2i", 0.4372, 0.4608, 0.23], ["H", "2i", 0.4068, 0.7139, 0.7713], ["H", "2i", 0.4417, 0.1831, 0.7297], ["H", "2i", 0.4902, 0.6802, 0.5973], ["H", "2i", 0.4777, -0.0096, 0.878], ["Ru", "2i", 0.222, 0.9513, 0.2243], ["Si", "2i", 0.3222, 0.2293, 0.2965], ["C", "2i", 0.0047, 0.0336, 0.3009], ["C", "2i", 0.1337, 0.375, 0.8121], ["C", "2i", 0.1543, 0.2867, 0.4347], ["C", "2i", 0.1458, 0.2266, 0.9194], ["C", "2i", 0.1834, 0.4868, 0.8479], ["C", "2i", 0.2261, 0.8598, 0.0695], ["C", "2i", 0.2419, 0.445, 0.9913], ["C", "2i", 0.2473, 0.7529, 0.3724], ["C", "2i", 0.2494, 0.2951, 0.0966], ["C", "2i", 0.3902, 0.0118, 0.3401], ["C", "2i", 0.4812, 0.9378, 0.2315], ["C", "2i", 0.4808, 0.333, 0.2882], ["O", "2i", 0.1248, 0.9176, 0.6524], ["O", "2i", 0.2288, 0.7985, -0.0197], ["O", "2i", 0.2645, 0.6295, 0.4632]], "relaxed_in": "r²SCAN+rVV10", "starting_structure": "a measured one from the Crystallography Open Database"}, "ground_state": {"method": "r²SCAN+rVV10", "program": "dft", "energy_above_hull_meV_per_atom": 320, "magnetic_order": "none"}, "notes_on_the_results": {"notes": ["Without the coupling, neither edge is a threefold level that lies clear of the other bands, so no split-off energy is given.", "The remaining notes are on the crystal's structure and ground state.", "Its volume ends 10% smaller than in the measured structure from which it began. The calculation leaves out thermal and zero-point expansion."]}, "run_times": {"this_property": ["r²SCAN single point, 2 runs (62 atoms): 12 s (3×3×3 k-mesh) and 18 s (64 k-points) on 16 vCPUs (AMD EPYC).", "r²SCAN single point with band energies, 3 runs (62 atoms, 3×3×3 k-mesh): from 18 s (bands at 30 k-points) to 32 s (bands at 44 k-points) on 16 vCPUs, summing to 81 s.", "r²SCAN+SOC single point with band energies (62 atoms, 3×3×3 k-mesh, with a search for the band edges over many further k-points): 31 s on 16 vCPUs (AMD EPYC).", "Together these used 38 vCPU-minutes."]}}